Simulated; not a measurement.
{"material": "amorphous Sc₀.₆Ti₀.₄O₁.₇ on Ge", "family": "amorphous insulators on silicon, germanium and other cubic channels", "design": {"channel": "Ge", "host": "Sc", "guest": "Ti", "share": 0.4, "nitrogen": 0}, "what": "one periodic stack of amorphous Sc₀.₆Ti₀.₄O₁.₇ and Ge(001), with two interfaces", "formula": "Sc28Ti19Ge88O96", "method": "A stack is periodic, with two abrupt interfaces on Ge(001), and has no native oxide, interlayer, hydrogen or fixed charge. The insulator has just enough extra anions to take the electrons of the faces' cut bonds. The insulator was melted and quenched between the faces by the learned potential PET-MAD, with every mass set to 25 u, under restraints that keep the channel whole, its back bonds free of anions, the anions apart and the film unpolarised. Then r²SCAN relaxed it for up to about eight steps at one k-point, with the channel's inner planes held, and lined up the two sides by the potentials at their atoms. The insulator's edges are medians over 6 cells of the glass alone, which PET-MAD quenched and r²SCAN relaxed. They are from PBE0 with 1/ε∞ of exact exchange, in one snapshot of PET-MAD's zero-point and 300 K vibrations. The channel's edges are HSE06's at r²SCAN's lattice, with the valence edge raised as spin–orbit coupling raises r²SCAN's. The code is our DFT code, but for the channel's lattice and spin–orbit shift and the glass's ε∞, which are VASP's.", "check_against_measurements": {"summary": "This method failed its check, against internal photoemission from one group on 12 channels and photoemission from seven groups on silicon. Between channels, a change in the insulator's conduction edge over the channel's valence edge was 0.68 eV off (root mean square), where 0.5 was allowed and predicting no change gives 0.70. A change of insulator was 0.69 eV off for electrons, against 0.64, and 0.87 for holes, against 0.92. Without silica, both were about twice as far off as predicting no change. Against internal photoemission, the conduction edges of insulators other than silica lay 0.5 eV too low on silicon, on average, and 0.5 eV too high on germanium. Barriers for holes were 0.7 eV too high on average, and Al₂O₃'s and HfO₂'s on silicon 0.9 to 2.3 eV too high. Nine of the alloy channels weren't compared, SiGe among them. The channel's gap, which the barrier for electrons subtracts, is unchecked, as are the density, the permittivity and the bonds.", "properties": {}}, "caveats": ["The potential feels no long-range field, and it sets where the ions near the interface end up, and so the interface's dipole. Melting eight pairs again in r²SCAN moved their mean barriers by up to 0.7 eV, and the standard errors leave that out.", "A stack has a gap if r²SCAN gives it over 0.3 eV at its one k-point. The others are averaged in, and the mean is unsound if they are the majority.", "By our own rule, a cell is partly crystallised if its cations' strongest Bragg peak is over half a perfect crystal's. Glassy ones have 0.15 to 0.4 of it, and some lie between.", "The hybrid's gaps of these glasses can miss those of real films by about 2 eV either way. Silica's is 9.9 eV against a measured 8.9 (Afanas'ev and Stesmans, 2000)."], "this_stack": {"electron_barrier_ev": 1.898, "hole_barrier_ev": 2.716, "r2scan_gap_at_one_k_point_ev": 0.938}, "mean_of_all_stacks": {"electron_barrier_ev": 1.758, "hole_barrier_ev": 2.856, "percent_with_a_gap": 90.0}, "partly_crystallised": false, "strongest_bragg_peak_of_the_cations": 0.233, "mean_atom_of_the_channel_faces": {"bonds_to_insulator_anions": 2.0, "bonds_to_insulator_cations": 0.0, "bonds_along_the_face": 0.0, "share_with_under_four_bonds": 0.0}, "largest_force_left_ev_angstrom": 0.159, "quench_ps": 13.8, "structure_from_learned_potential": {"lattice_angstrom": [[11.361, 0.0, 0.0], [0.0, 11.361, 0.0], [0.0, 0.0, 32.126]], "sites_fractional": [["Ge", 0.0354, 0.0215, 0.4438], ["Ge", 0.2332, 0.2486, 0.4472], ["Ge", 0.9831, 0.4857, 0.4412], ["Ge", 0.2633, 0.7828, 0.4465], ["Ge", 0.4793, 0.984, 0.4401], ["Ge", 0.779, 0.273, 0.4471], ["Ge", 0.5446, 0.5307, 0.4436], ["Ge", 0.744, 0.7376, 0.4336], ["Ge", 0.1241, 0.375, 0.3987], ["Ge", 0.3748, 0.137, 0.401], ["Ge", 0.1345, 0.8837, 0.396], ["Ge", 0.3777, 0.6289, 0.4053], ["Ge", 0.6391, 0.3813, 0.3993], ["Ge", 0.8818, 0.1271, 0.4024], ["Ge", 0.6221, 0.8785, 0.396], ["Ge", 0.8806, 0.6213, 0.3936], ["Ge", 0.0005, 0.2496, 0.3546], ["Ge", 0.2574, 0.0094, 0.3534], ["Ge", 0.006, 0.7551, 0.354], ["Ge", 0.2535, 0.5037, 0.3574], ["Ge", 0.5053, 0.2561, 0.3565], ["Ge", 0.7541, 0.0051, 0.3558], ["Ge", 0.4967, 0.7483, 0.3548], ["Ge", 0.7538, 0.5, 0.3515], ["Ge", 0.125, 0.125, 0.3094], ["Ge", 0.375, 0.375, 0.3094], ["Ge", 0.125, 0.625, 0.3094], ["Ge", 0.375, 0.875, 0.3094], ["Ge", 0.625, 0.125, 0.3094], ["Ge", 0.875, 0.375, 0.3094], ["Ge", 0.625, 0.625, 0.3094], ["Ge", 0.875, 0.875, 0.3094], ["Ge", 0.0, 0.0, 0.2652], ["Ge", 0.25, 0.25, 0.2652], ["Ge", 0.0, 0.5, 0.2652], ["Ge", 0.25, 0.75, 0.2652], ["Ge", 0.5, 0.0, 0.2652], ["Ge", 0.75, 0.25, 0.2652], ["Ge", 0.5, 0.5, 0.2652], ["Ge", 0.75, 0.75, 0.2652], ["Ge", 0.125, 0.375, 0.221], ["Ge", 0.375, 0.125, 0.221], ["Ge", 0.125, 0.875, 0.221], ["Ge", 0.375, 0.625, 0.221], ["Ge", 0.625, 0.375, 0.221], ["Ge", 0.875, 0.125, 0.221], ["Ge", 0.625, 0.875, 0.221], ["Ge", 0.875, 0.625, 0.221], ["Ge", 0.0, 0.25, 0.1768], ["Ge", 0.25, 0.0, 0.1768], ["Ge", 0.0, 0.75, 0.1768], ["Ge", 0.25, 0.5, 0.1768], ["Ge", 0.5, 0.25, 0.1768], ["Ge", 0.75, 0.0, 0.1768], ["Ge", 0.5, 0.75, 0.1768], ["Ge", 0.75, 0.5, 0.1768], ["Ge", 0.125, 0.125, 0.1326], ["Ge", 0.375, 0.375, 0.1326], ["Ge", 0.125, 0.625, 0.1326], ["Ge", 0.375, 0.875, 0.1326], ["Ge", 0.625, 0.125, 0.1326], ["Ge", 0.875, 0.375, 0.1326], ["Ge", 0.625, 0.625, 0.1326], ["Ge", 0.875, 0.875, 0.1326], ["Ge", 0.002, 0.9979, 0.0871], ["Ge", 0.2611, 0.241, 0.0884], ["Ge", 0.0051, 0.4949, 0.0877], ["Ge", 0.2506, 0.7496, 0.0846], ["Ge", 0.5025, 0.9999, 0.0861], ["Ge", 0.7532, 0.2466, 0.0856], ["Ge", 0.4994, 0.5026, 0.0871], ["Ge", 0.7572, 0.743, 0.0897], ["Ge", 0.1391, 0.3684, 0.0468], ["Ge", 0.3859, 0.1277, 0.0383], ["Ge", 0.1229, 0.8752, 0.0399], ["Ge", 0.3821, 0.6293, 0.0391], ["Ge", 0.6234, 0.3737, 0.0437], ["Ge", 0.8852, 0.1237, 0.0405], ["Ge", 0.6382, 0.8726, 0.0474], ["Ge", 0.8782, 0.6173, 0.044], ["Ge", 0.0414, 0.2278, 1.0], ["Ge", 0.242, 0.0132, 0.997], ["Ge", 0.9753, 0.7598, 0.9976], ["Ge", 0.269, 0.4782, 0.0001], ["Ge", 0.4898, 0.2835, 0.9925], ["Ge", 0.7724, 0.9775, 0.9997], ["Ge", 0.5463, 0.7313, 0.0001], ["Ge", 0.7382, 0.5048, 0.999], ["Ti", 0.301, 0.3312, 0.6627], ["Ti", 0.0355, 0.9962, 0.7583], ["O", 0.0325, 0.8183, 0.7519], ["O", 0.6977, 0.1671, 0.7522], ["Sc", 0.5931, 0.2659, 0.7116], ["Ti", 0.5334, 0.5647, 0.5935], ["O", 0.5257, 0.2145, 0.5427], ["O", 0.6701, 0.9868, 0.8099], ["O", 0.2337, 0.331, 0.7138], ["Sc", 0.6737, 0.7312, 0.6638], ["O", 0.0121, 0.6782, 0.9528], ["O", 0.6823, 0.9233, 0.5406], ["O", 0.107, 0.0221, 0.6203], ["O", 0.6527, 0.5696, 0.631], ["O", 0.5704, 0.8809, 0.8792], ["O", 0.0749, 0.6166, 0.7186], ["Ti", 0.1206, 0.4375, 0.8526], ["Sc", 0.8635, 0.2112, 0.7305], ["Ti", 0.3958, 0.0768, 0.7623], ["O", 0.0311, 0.821, 0.561], ["O", 0.5274, 0.4345, 0.4845], ["O", 0.213, 0.4624, 0.6493], ["O", 0.4612, 0.3245, 0.6648], ["Sc", 0.1645, 0.6515, 0.91], ["Sc", 0.6752, 0.3366, 0.9053], ["O", 0.1358, 0.1321, 0.4635], ["Sc", 0.8034, 0.4656, 0.6515], ["Ti", 0.9934, 0.9059, 0.8709], ["O", 0.7937, 0.606, 0.6954], ["O", 0.775, 0.7801, 0.5994], ["O", 0.8565, 0.8519, 0.9788], ["O", 0.0537, 0.5638, 0.4824], ["O", 0.1714, 0.5197, 0.9605], ["Ti", 0.379, 0.7555, 0.67], ["Ti", 0.2618, 0.7008, 0.59], ["O", 0.5497, 0.8084, 0.9528], ["O", 0.341, 0.696, 0.9135], ["O", 0.573, 0.2686, 0.9473], ["O", 0.8789, 0.6442, 0.7715], ["O", 0.2495, 0.5186, 0.8719], ["O", 0.8475, 0.8541, 0.8802], ["Ti", 0.8324, 0.1777, 0.6203], ["Sc", 0.8802, 0.7479, 0.7208], ["Ti", 0.1224, 0.2001, 0.5852], ["Ti", 0.027, 0.2889, 0.7914], ["O", 0.4569, 0.8226, 0.7882], ["O", 0.4076, 0.6614, 0.6155], ["O", 0.0505, 0.9577, 0.8175], ["O", 0.3711, 0.8891, 0.4627], ["Sc", 0.1839, 0.4831, 0.524], ["O", 0.1259, 0.358, 0.5664], ["O", 0.8826, 0.3825, 0.4644], ["Sc", 0.225, 0.8865, 0.8208], ["Ti", 0.993, 0.9883, 0.6556], ["O", 0.279, 0.8565, 0.5729], ["O", 0.751, 0.3611, 0.7055], ["O", 0.6576, 0.4641, 0.7798], ["Ti", 0.9278, 0.7275, 0.5947], ["O", 0.8792, 0.6673, 0.5426], ["O", 0.3765, 0.3847, 0.9759], ["O", 0.4606, 0.0747, 0.8119], ["O", 0.6145, 0.8946, 0.6349], ["Ti", 0.5118, 0.9242, 0.8277], ["O", 0.3447, 0.5233, 0.7541], ["O", 0.5754, 0.481, 0.8814], ["O", 0.8747, 0.2359, 0.8], ["O", 0.3098, 0.9446, 0.9556], ["O", 0.4456, 0.1006, 0.6158], ["Sc", 0.9849, 0.4889, 0.9489], ["Sc", 0.0714, 0.476, 0.6117], ["O", 0.1416, 0.124, 0.9781], ["O", 0.0454, 0.4991, 0.8102], ["O", 0.7998, 0.4516, 0.9511], ["O", 0.9082, 0.142, 0.6719], ["Sc", 0.0545, 0.653, 0.78], ["O", 0.2999, 0.7442, 0.719], ["O", 0.7367, 0.2002, 0.4934], ["Sc", 0.2938, 0.0164, 0.6106], ["O", 0.2292, 0.7147, 0.7996], ["O", 0.364, 0.9142, 0.6577], ["O", 0.6295, 0.1554, 0.6659], ["O", 0.0543, 0.1652, 0.7578], ["O", 0.1371, 0.6044, 0.5715], ["O", 0.0305, 0.5152, 0.893], ["O", 0.2026, 0.0933, 0.554], ["Sc", 0.4157, 0.5693, 0.8787], ["O", 0.6957, 0.1142, 0.5843], ["O", 0.4208, 0.3785, 0.8153], ["O", 0.55, 0.0435, 0.4831], ["Sc", 0.7195, 0.7422, 0.5316], ["Ti", 0.719, 0.9444, 0.5956], ["Sc", 0.8022, 0.4963, 0.7485], ["Sc", 0.0915, 0.4443, 0.7045], ["O", 0.0097, 0.0349, 0.9015], ["O", 0.2725, 0.3353, 0.4914], ["O", 0.5199, 0.7201, 0.6892], ["O", 0.2531, 0.0012, 0.7718], ["O", 0.9604, 0.2014, 0.5886], ["O", 0.5916, 0.6415, 0.5506], ["O", 0.4236, 0.2363, 0.7472], ["O", 0.9795, 0.4062, 0.6599], ["Ti", 0.328, 0.3676, 0.7689], ["Sc", 0.7299, 0.1643, 0.8238], ["O", 0.9985, 0.3012, 0.953], ["O", 0.4574, 0.6088, 0.8214], ["O", 0.7371, 0.8405, 0.7119], ["O", 0.8268, 0.7838, 0.477], ["O", 0.211, 0.7315, 0.6416], ["Ti", 0.5662, 0.4333, 0.8242], ["Sc", 0.4321, 0.3739, 0.5279], ["O", 0.5098, 0.4069, 0.585], ["O", 0.1824, 0.773, 0.4937], ["O", 0.9727, 0.8163, 0.6596], ["O", 0.0177, 0.9387, 0.4896], ["O", 0.3576, 0.9136, 0.8582], ["Sc", 0.1315, 0.7851, 0.6978], ["Sc", 0.4085, 0.859, 0.9156], ["Sc", 0.708, 0.8704, 0.9174], ["O", 0.7984, 0.2132, 0.8854], ["O", 0.7134, 0.0143, 0.9515], ["Sc", 0.9926, 0.7417, 0.5027], ["O", 0.1941, 0.3406, 0.7979], ["O", 0.9625, 0.3784, 0.7459], ["O", 0.8591, 0.9964, 0.6169], ["O", 0.9266, 0.5841, 0.6178], ["Sc", 0.1512, 0.9257, 0.5343], ["O", 0.7496, 0.3168, 0.6191], ["O", 0.6392, 0.615, 0.9815], ["Sc", 0.6929, 0.984, 0.7489], ["Ti", 0.3708, 0.6748, 0.7774], ["Ti", 0.6338, 0.1125, 0.5244], ["O", 0.6424, 0.6462, 0.463], ["Sc", 0.9644, 0.1995, 0.8999], ["O", 0.051, 0.2873, 0.8548], ["Sc", 0.5642, 0.2429, 0.6102], ["O", 0.8809, 0.0164, 0.7484], ["O", 0.6277, 0.2916, 0.8431], ["O", 0.2325, 0.2159, 0.6284], ["Sc", 0.5179, 0.0137, 0.664], ["O", 0.1154, 0.7961, 0.8749], ["O", 0.3391, 0.5254, 0.5411], ["O", 0.5127, 0.0125, 0.728], ["O", 0.0923, 0.9745, 0.7023]]}, "structure_after_r2scan": {"lattice_angstrom": [[11.361, 0.0, 0.0], [0.0, 11.361, 0.0], [0.0, 0.0, 32.126]], "sites_fractional": [["Ge", 0.0319, 0.0207, 0.4417], ["Ge", 0.2244, 0.2479, 0.4461], ["Ge", 0.9738, 0.4787, 0.44], ["Ge", 0.2583, 0.7811, 0.4421], ["Ge", 0.4699, 0.9821, 0.4395], ["Ge", 0.77, 0.2681, 0.448], ["Ge", 0.5343, 0.53, 0.444], ["Ge", 0.7311, 0.7386, 0.4318], ["Ge", 0.1177, 0.3736, 0.3974], ["Ge", 0.3699, 0.1375, 0.4012], ["Ge", 0.1301, 0.885, 0.3938], ["Ge", 0.3726, 0.6268, 0.4041], ["Ge", 0.6324, 0.3802, 0.4009], ["Ge", 0.8742, 0.1248, 0.403], ["Ge", 0.6132, 0.8794, 0.3949], ["Ge", 0.8728, 0.621, 0.3943], ["Ge", 0.9956, 0.2454, 0.3541], ["Ge", 0.2565, 0.0093, 0.3524], ["Ge", 0.0022, 0.7522, 0.3533], ["Ge", 0.2502, 0.5011, 0.3559], ["Ge", 0.5027, 0.2543, 0.3559], ["Ge", 0.7508, 0.0026, 0.3549], ["Ge", 0.493, 0.7455, 0.3537], ["Ge", 0.7494, 0.4959, 0.3517], ["Ge", 0.125, 0.125, 0.3094], ["Ge", 0.375, 0.375, 0.3094], ["Ge", 0.125, 0.625, 0.3094], ["Ge", 0.375, 0.875, 0.3094], ["Ge", 0.625, 0.125, 0.3094], ["Ge", 0.875, 0.375, 0.3094], ["Ge", 0.625, 0.625, 0.3094], ["Ge", 0.875, 0.875, 0.3094], ["Ge", 0.0, 0.0, 0.2652], ["Ge", 0.25, 0.25, 0.2652], ["Ge", 0.0, 0.5, 0.2652], ["Ge", 0.25, 0.75, 0.2652], ["Ge", 0.5, 0.0, 0.2652], ["Ge", 0.75, 0.25, 0.2652], ["Ge", 0.5, 0.5, 0.2652], ["Ge", 0.75, 0.75, 0.2652], ["Ge", 0.125, 0.375, 0.221], ["Ge", 0.375, 0.125, 0.221], ["Ge", 0.125, 0.875, 0.221], ["Ge", 0.375, 0.625, 0.221], ["Ge", 0.625, 0.375, 0.221], ["Ge", 0.875, 0.125, 0.221], ["Ge", 0.625, 0.875, 0.221], ["Ge", 0.875, 0.625, 0.221], ["Ge", 0.0, 0.25, 0.1768], ["Ge", 0.25, 0.0, 0.1768], ["Ge", 0.0, 0.75, 0.1768], ["Ge", 0.25, 0.5, 0.1768], ["Ge", 0.5, 0.25, 0.1768], ["Ge", 0.75, 0.0, 0.1768], ["Ge", 0.5, 0.75, 0.1768], ["Ge", 0.75, 0.5, 0.1768], ["Ge", 0.125, 0.125, 0.1326], ["Ge", 0.375, 0.375, 0.1326], ["Ge", 0.125, 0.625, 0.1326], ["Ge", 0.375, 0.875, 0.1326], ["Ge", 0.625, 0.125, 0.1326], ["Ge", 0.875, 0.375, 0.1326], ["Ge", 0.625, 0.625, 0.1326], ["Ge", 0.875, 0.875, 0.1326], ["Ge", 0.9989, 0.9994, 0.0877], ["Ge", 0.2578, 0.2433, 0.0892], ["Ge", 0.0017, 0.4974, 0.0888], ["Ge", 0.2478, 0.7516, 0.0858], ["Ge", 0.4994, 0.0022, 0.0872], ["Ge", 0.7495, 0.249, 0.0866], ["Ge", 0.4962, 0.5045, 0.0877], ["Ge", 0.7528, 0.746, 0.0902], ["Ge", 0.1314, 0.3691, 0.0483], ["Ge", 0.3795, 0.1282, 0.0395], ["Ge", 0.1182, 0.8749, 0.0409], ["Ge", 0.374, 0.6287, 0.0398], ["Ge", 0.6175, 0.3744, 0.0445], ["Ge", 0.8777, 0.1245, 0.0414], ["Ge", 0.6308, 0.8737, 0.0478], ["Ge", 0.8722, 0.6171, 0.045], ["Ge", 0.0319, 0.2306, 0.0019], ["Ge", 0.2321, 0.0177, 0.9997], ["Ge", 0.9681, 0.7601, 0.9998], ["Ge", 0.2578, 0.4784, 0.0017], ["Ge", 0.4789, 0.2852, 0.9948], ["Ge", 0.766, 0.9768, 0.0013], ["Ge", 0.5361, 0.7326, 0.0017], ["Ge", 0.7285, 0.508, 0.0004], ["Ti", 0.2705, 0.321, 0.6624], ["Ti", 0.0139, 0.9972, 0.7621], ["O", 0.0155, 0.8172, 0.7575], ["O", 0.6713, 0.1637, 0.7538], ["Sc", 0.5633, 0.2514, 0.7119], ["Ti", 0.5111, 0.5624, 0.5948], ["O", 0.5079, 0.2117, 0.5432], ["O", 0.6458, 0.9883, 0.8127], ["O", 0.205, 0.332, 0.714], ["Sc", 0.649, 0.7223, 0.6706], ["O", 0.001, 0.6792, 0.9545], ["O", 0.6622, 0.9184, 0.5393], ["O", 0.0863, 0.0096, 0.6251], ["O", 0.6262, 0.5698, 0.6337], ["O", 0.5479, 0.8868, 0.8814], ["O", 0.0524, 0.6173, 0.7213], ["Ti", 0.1045, 0.4328, 0.8553], ["Sc", 0.837, 0.2124, 0.7337], ["Ti", 0.3693, 0.0661, 0.7607], ["O", 0.0108, 0.7888, 0.5497], ["O", 0.507, 0.4441, 0.487], ["O", 0.1728, 0.4419, 0.6455], ["O", 0.4309, 0.3148, 0.6626], ["Sc", 0.1461, 0.6521, 0.9117], ["Sc", 0.6542, 0.3383, 0.906], ["O", 0.1293, 0.1312, 0.4627], ["Sc", 0.7682, 0.4584, 0.6531], ["Ti", 0.9713, 0.9069, 0.8744], ["O", 0.7739, 0.6044, 0.6974], ["O", 0.7822, 0.7713, 0.5866], ["O", 0.8524, 0.854, 0.9814], ["O", 0.0458, 0.5544, 0.4813], ["O", 0.1577, 0.5195, 0.9628], ["Ti", 0.3524, 0.7381, 0.6733], ["Ti", 0.229, 0.6682, 0.5948], ["O", 0.5323, 0.8075, 0.954], ["O", 0.3198, 0.7004, 0.9155], ["O", 0.5586, 0.2657, 0.9492], ["O", 0.861, 0.6398, 0.7745], ["O", 0.2344, 0.513, 0.8749], ["O", 0.8257, 0.8519, 0.882], ["Ti", 0.8081, 0.1704, 0.6234], ["Sc", 0.8582, 0.7504, 0.7255], ["Ti", 0.1047, 0.1787, 0.586], ["Ti", 0.0026, 0.2931, 0.7938], ["O", 0.4376, 0.816, 0.7919], ["O", 0.3798, 0.6422, 0.62], ["O", 0.0274, 0.9622, 0.8222], ["O", 0.3631, 0.8854, 0.4618], ["Sc", 0.1587, 0.4694, 0.5257], ["O", 0.1127, 0.3306, 0.563], ["O", 0.8768, 0.375, 0.4643], ["Sc", 0.1991, 0.8839, 0.8243], ["Ti", 0.9689, 0.9842, 0.6611], ["O", 0.2463, 0.8225, 0.5761], ["O", 0.7187, 0.3565, 0.7089], ["O", 0.6449, 0.48, 0.7855], ["Ti", 0.9118, 0.671, 0.5767], ["O", 0.8548, 0.6352, 0.5273], ["O", 0.3666, 0.3862, 0.978], ["O", 0.4357, 0.0725, 0.8099], ["O", 0.6138, 0.8778, 0.6344], ["Ti", 0.4866, 0.9247, 0.8292], ["O", 0.3092, 0.5201, 0.7571], ["O", 0.5486, 0.4797, 0.8846], ["O", 0.8483, 0.2412, 0.8013], ["O", 0.2958, 0.9517, 0.9571], ["O", 0.4221, 0.0798, 0.6158], ["Sc", 0.9705, 0.4901, 0.9509], ["Sc", 0.0199, 0.428, 0.6093], ["O", 0.1333, 0.1288, 0.9806], ["O", 0.03, 0.4916, 0.8121], ["O", 0.7868, 0.4542, 0.9525], ["O", 0.8751, 0.1339, 0.676], ["Sc", 0.0339, 0.6491, 0.7827], ["O", 0.277, 0.74, 0.7236], ["O", 0.7242, 0.1981, 0.4948], ["Sc", 0.27, 0.9913, 0.6116], ["O", 0.2085, 0.7099, 0.8045], ["O", 0.3462, 0.8941, 0.6581], ["O", 0.6016, 0.1436, 0.666], ["O", 0.0291, 0.1663, 0.7615], ["O", 0.088, 0.5803, 0.5762], ["O", 0.0156, 0.5168, 0.8948], ["O", 0.1798, 0.0624, 0.556], ["Sc", 0.3967, 0.5723, 0.8825], ["O", 0.6777, 0.1035, 0.5847], ["O", 0.4155, 0.3645, 0.8069], ["O", 0.5364, 0.0433, 0.4831], ["Sc", 0.6961, 0.7386, 0.5273], ["Ti", 0.715, 0.9269, 0.5934], ["Sc", 0.7831, 0.4949, 0.7502], ["Sc", 0.0661, 0.4481, 0.7036], ["O", 0.9848, 0.0344, 0.9062], ["O", 0.2607, 0.335, 0.4908], ["O", 0.4939, 0.7079, 0.6933], ["O", 0.2279, 0.9913, 0.7737], ["O", 0.9471, 0.2206, 0.5993], ["O", 0.5688, 0.6458, 0.5527], ["O", 0.389, 0.2222, 0.743], ["O", 0.9419, 0.4056, 0.6645], ["Ti", 0.3006, 0.3594, 0.7682], ["Sc", 0.705, 0.167, 0.8257], ["O", 0.9834, 0.3023, 0.9553], ["O", 0.4345, 0.5957, 0.8233], ["O", 0.7085, 0.8345, 0.7172], ["O", 0.8085, 0.7964, 0.4746], ["O", 0.1837, 0.7112, 0.6467], ["Ti", 0.5436, 0.4407, 0.825], ["Sc", 0.4145, 0.3732, 0.5292], ["O", 0.4935, 0.4044, 0.5851], ["O", 0.1719, 0.761, 0.4874], ["O", 0.9464, 0.8228, 0.6718], ["O", 0.0115, 0.9322, 0.486], ["O", 0.3351, 0.9169, 0.86], ["Sc", 0.1088, 0.7858, 0.7024], ["Sc", 0.3898, 0.8634, 0.9172], ["Sc", 0.6858, 0.872, 0.9184], ["O", 0.7763, 0.2122, 0.887], ["O", 0.7019, 0.0123, 0.9539], ["Sc", 0.9759, 0.7368, 0.4916], ["O", 0.1768, 0.331, 0.8018], ["O", 0.9401, 0.3795, 0.7474], ["O", 0.8467, 0.9967, 0.6163], ["O", 0.8754, 0.537, 0.6059], ["Sc", 0.1397, 0.8975, 0.5312], ["O", 0.7185, 0.3052, 0.6222], ["O", 0.6319, 0.6198, 0.9832], ["Sc", 0.6684, 0.9813, 0.7518], ["Ti", 0.3448, 0.6691, 0.7796], ["Ti", 0.6191, 0.109, 0.5253], ["O", 0.6306, 0.6482, 0.4629], ["Sc", 0.9408, 0.1988, 0.9028], ["O", 0.0259, 0.2872, 0.8575], ["Sc", 0.5381, 0.2312, 0.6105], ["O", 0.8577, 0.0131, 0.7522], ["O", 0.6095, 0.2985, 0.845], ["O", 0.2109, 0.2002, 0.6282], ["Sc", 0.5025, 0.994, 0.6625], ["O", 0.0952, 0.7987, 0.8777], ["O", 0.3051, 0.522, 0.5485], ["O", 0.4903, 0.0036, 0.7269], ["O", 0.0733, 0.979, 0.7071]]}, "definitions": "The barrier for holes is the channel's valence edge less the insulator's, and that for electrons is the insulator's conduction edge less the channel's. By our own rule, the glass's valence edge passes over one filled level for every 20 anions, which in oxides usually puts it 0.2 to 0.7 eV under the highest, and with nitrogen can put it further. Its conduction edge passes over up to as many empty levels that are spread over fewer than ten atoms.", "run_times": ["r²SCAN and HSE06 on the channel's crystal in our DFT code (8 atoms): 44 s on 16 vCPUs (Intel Xeon).", "melt, quench and vibrations of the glass with PET-MAD, 6 runs (108 atoms): 1,281 to 2,616 s each on 4 vCPUs (AMD EPYC, Intel Xeon).", "r²SCAN relaxation of the glass in our DFT code, 6 runs (108 atoms): 129 to 663 s each on 16 vCPUs (AMD EPYC, Intel Xeon).", "levels of the glass in our DFT code, once with HSE06 and twice with dielectric-dependent PBE0, 6 runs (108 atoms): 391 to 522 s each on 16 vCPUs (AMD EPYC, Intel Xeon).", "melt and quench of the insulator on the channel with PET-MAD, 10 runs (231 atoms): 575 to 1,794 s each on 16 vCPUs (AMD EPYC, Intel Xeon).", "r²SCAN relaxation of the stack in our DFT code, 10 runs (231 atoms): 480 to 847 s each on 16 vCPUs (Intel Xeon)."]}